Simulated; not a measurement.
{"formula": "Rb2MnNp2Te6", "space_group": "C2/m", "property": "Bader charges", "method": {"name": "r²SCAN+rVV10, with Bader's analysis of the density", "program": "our DFT code", "known_error": "In our tests on over 100 crystals, our DFT code's and VASP's mean charges of an element differed by 0.01 e in the median, and by about 0.3 e at most, in perchlorates, where our DFT code's match a calculation with all the electrons."}, "notes": ["A Bader charge is not an oxidation state: in a salt it's usually smaller, and in an alloy it also counts how the atoms share the space.", "Our own script averages the atoms' charges, and gives any maximum of the density on a bond between two like atoms of a non-metal or metalloid to those atoms.", "Electrons between the atoms, as in an electride, count as an atom's unless the density has a maximum there.", "The values leave out spin–orbit coupling.", "The remaining notes are on the crystal's structure and ground state.", "A partly filled 5f shell has several states in r²SCAN, and a calculation can end in one that is up to 0.1 eV per atom above the lowest, with another gap and another ranking of the magnetic orders. In our tests, r²SCAN's volumes for metals with moments on uranium, plutonium or americium ran from 6% too small to 15% too large.", "The ground state's moments on neptunium are the spins alone, without the orbital moments that spin–orbit coupling brings. The real moments on neptunium, and their order, may be quite different, and in many such metals they vanish.", "DFT can miss strong correlation in the 5f bands of neptunium, so the real states at the Fermi level may be quite different.", "The ground state's two gaps alone don't show whether spin–orbit coupling has inverted the bands.", "r²SCAN+rVV10 can give a metal moments that are too large, or that the real one lacks, and can choose the wrong order."], "caution": "The crystal's structure or ground state is in some doubt; see the notes after the results.", "values": {"mean_charges_e": {"Rb": 0.79, "Mn": 1.03, "Np": 1.66, "Te": -0.99}, "mean_basin_volumes_Å3": {"Rb": 30.7, "Mn": 14.2, "Np": 22.9, "Te": 47.3}}, "structure": {"cell": {"a": 7.54, "b": 12.972, "c": 9.029, "beta": 106.84}, "sites": [["Rb", "4g", 0, 0.1716, 0], ["Mn", "2c", 0, 0, 0.5], ["Np", "4h", 0, 0.3318, 0.5], ["Te", "4i", 0.2484, 0, 0.3075], ["Te", "8j", 0.2293, 0.1569, 0.6973]], "relaxed_in": "r²SCAN+rVV10", "starting_structure": "a calculated one from the Alexandria database"}, "ground_state": {"method": "r²SCAN+rVV10", "program": "our DFT code", "energy_above_hull_meV_per_atom": 117, "magnetic_order": "ferromagnetic", "kind_of_order_is_decided_in_this_method": false}, "notes_on_the_results": {"notes": ["The basins leave out 4% of the cell, where the density is under 0.001 electrons per bohr³.", "The remaining notes are on the crystal's structure and ground state.", "The magnetic order is undecided, since the lowest states are too close to rank with confidence."]}, "run_times": {"this_property": ["Our DFT code, r²SCAN+rVV10 single point with Bader charges (11 atoms, 288 k-points, spin-polarised): 3.6 min on 16 vCPUs (Intel Xeon)."]}}